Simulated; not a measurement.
{"formula": "K3Na2InBr6", "space_group": "C2/m", "property": "orbital make-up of the electronic states", "method": {"name": "r²SCAN+rVV10, with Löwdin's projections of the states", "program": "our DFT code", "known_error": "In our tests on 61 crystals, our DFT code and VASP agreed within 0.05 eV on a centre and 1 point on a share nine times in ten, but another choice of orbitals often changes a share by 10 to 60% of itself, and typically moves a centre by 0.1 eV, or by 0.3 for an early metal's d and 0.7 for a metal's p."}, "notes": ["Our DFT code projects the states on free atoms' orbitals, made orthogonal by Löwdin's method, and our own script averages over energy, so counts and shares are approximate.", "A shell's centre is the mean energy of the middle 80% of its filled states, over all its element's atoms, and its marks are the means around their 10% and 90% points. Its count includes its share of the bonds, so a formally empty shell has one too.", "Energies are from the valence-band top, and states are counted down to −17 eV. A shell may have gaps between its marks, so its centre is a mean and needn't be a level. Weight in a distant band can pull a mark far out, and the centre too.", "The shares of the highest filled and the lowest empty state are means over any states that are degenerate with them. Those within 0.3 eV can differ, since a flatter band nearby can outweigh that state.", "The rest of the states lies in shells that aren't named, such as most elements' outer s, or in no orbital, as between the atoms. Most metals' empty p shells aren't projected on, so their neighbours' counts and shares take in part of that weight.", "These states are calculated without spin–orbit coupling, which would split Br 4p and In 5p.", "The remaining notes are on the crystal's structure and ground state.", "The gap of a halide in r²SCAN+rVV10 is typically 25 to 35% too narrow, by our tests."], "values": {"filled_shells": {"K 3p": {"electrons_per_atom": 6.0, "centre_eV": -13.07, "lower_mark_eV": -13.3, "upper_mark_eV": -12.9}, "In 5s": {"electrons_per_atom": 1.9, "centre_eV": -2.25, "lower_mark_eV": -4.3, "upper_mark_eV": 0.0}, "In 5p": {"electrons_per_atom": 0.9, "centre_eV": null, "lower_mark_eV": null, "upper_mark_eV": -2.2}, "Br 4p": {"electrons_per_atom": 5.7, "centre_eV": -2.22, "lower_mark_eV": -3.0, "upper_mark_eV": -1.7}}, "shares_within_0.3_eV_of_the_valence_band_top_percent": {"Br 4p": 50, "In 5s": 46, "the rest": 4}, "shares_within_0.3_eV_of_the_conduction_band_bottom_percent": {"In 5p": 63, "Br 4p": 10, "the rest": 28}, "shares_of_the_highest_filled_state_percent": {"Br 4p": 54, "In 5s": 42, "the rest": 4}, "shares_of_the_lowest_empty_state_percent": {"In 5p": 59, "Br 4p": 8, "the rest": 33}}, "structure": {"cell": {"a": 19.425, "b": 4.475, "c": 9.029, "beta": 102.24}, "sites": [["K", "2a", 0, 0, 0], ["K", "4i", 0.3385, 0, 0.6634], ["Na", "4i", 0.3285, 0, 0.1573], ["In", "2c", 0, 0, 0.5], ["Br", "4i", 0.1702, 0, 0.6088], ["Br", "4i", 0.1716, 0, 0.0739], ["Br", "4i", 0.4881, 0, 0.2396]], "relaxed_in": "r²SCAN+rVV10", "starting_structure": "a calculated one from the Alexandria database"}, "ground_state": {"method": "r²SCAN+rVV10", "program": "our DFT code", "energy_above_hull_meV_per_atom": 33, "magnetic_order": "none"}, "notes_on_the_results": {"notes": ["Part of In 5p lies far down, among the s bands, which pull its lower mark down to −14.5 eV, and can pull its centre too, which comes out at −4.41 eV, so neither is given as a value.", "The highest energy at which K 3p holds most of the states is −12.77 eV, and the next band begins 8.35 eV above that."]}, "run_times": {"this_property": ["Our DFT code, r²SCAN+rVV10 single point with density of states (12 atoms, 108 k-points, 1,183-point k-mesh for the density of states): 82 s on 16 vCPUs (Intel Xeon)."]}}